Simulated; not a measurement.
{"formula": "NbPd2Zn3", "space_group": "P4/mmm", "property": "plasma frequency and Fermi velocity", "method": {"name": "r²SCAN", "program": "The DFT code and BoltzTraP2 26.3.1", "known_error": "In our tests on 28 metals, its plasma frequencies missed the measured ones by 13% in the median and were mostly too high, most of all in the magnets Fe and FeSn, at 1.7 and 2.6 times the measured."}, "notes": ["BoltzTraP2 interpolated the bands from 225 irreducible k-points. The sums over the Fermi surface are at 300 K, without spin–orbit coupling. The plasma frequency is Drude's, unscreened. All electrons are taken to have one mean free path λ, which isn't calculated. Correlations that make electrons heavier are left out."], "structure": {"cell": {"a": 2.898, "c": 10.431}, "sites": [["Nb", "1a", 0, 0, 0], ["Pd", "2g", 0, 0, 0.3433], ["Zn", "1d", 0.5, 0.5, 0.5], ["Zn", "2h", 0.5, 0.5, 0.1847]], "relaxed_in": "r²SCAN", "starting_structure": "a calculated one from the Alexandria database"}, "values": {"plasma_frequency_eV": 4.89, "rms_fermi_velocity_1e5_m_per_s": 6.85, "resistivity_times_mean_free_path_1e-16_ohm_m2": 15.0, "lowest_plasma_frequency_eV": 4.32, "highest_plasma_frequency_eV": 5.15, "resistivity_times_mean_free_path_along_best_axis_1e-16_ohm_m2": 13.2, "resistivity_times_mean_free_path_along_worst_axis_1e-16_ohm_m2": 20.4}, "ground_state": {"method": "r²SCAN", "program": "dft", "energy_above_hull_meV_per_atom": 50, "magnetic_order": "none"}, "notes_on_the_results": {"notes": ["The plasma frequency is 5.15 eV in the ab plane and 4.32 along c, with a root mean square of 4.89. On their own k-mesh, these sums have 0.28 states per eV and atom at the Fermi level.", "The resistivity times λ is 13.2 × 10⁻¹⁶ Ω m² in the ab plane and 20.4 along c, with a harmonic mean of 15.0."]}, "run_times": {"this_property": ["r²SCAN single point with band energies, 3 runs (6 atoms, 484 k-points): from 11 s (bands at 90 k-points) to 18 s (bands at 225 k-points) on 4 vCPUs (AMD EPYC), summing to 45 s.", "BoltzTraP2, band interpolation and Boltzmann transport, 2 runs (6 atoms, 5 bands): 8 s (225 irreducible k-points) and 9 s (90 irreducible k-points) on 4 vCPUs (AMD EPYC).", "Together these used 4.1 vCPU-minutes."]}}